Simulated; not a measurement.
{"formula": "MgPd3Ag", "space_group": "C2/c", "property": "optical response and colour of a metal", "method": {"name": "r²SCAN", "program": "dft", "known_error": "In our tests on 21 metals, its reflectance near 633 nm missed the measured one by 4 percentage points in the median, but by 19 to 28 in copper, TiN and AuAl₂, and in an earlier test by 38 in VN."}, "notes": ["The spectrum is that of independent particles, without local fields or spin–orbit coupling. The free electrons' damping isn't calculated, but taken as 0.1 eV. The transitions between bands are smeared by 0.1 eV, and their lifetimes, which would smooth peaks and dips, are left out.", "A reflectance is a flat surface's at normal incidence, and the colour is that of its mirror reflection in daylight. They and ε are means over polarisations. The film is free-standing and has that mean ε, and the sunlight is AM1.5G. The sphere is far smaller than the wavelength, and a value for a range is a mean over photon energy.", "r²SCAN puts the filled d bands of Ag too high, so any transitions from them begin too low, in a true metal by some tenths of an eV.", "The lowest plasmon is taken as the first energy at which ε₁ rises through zero with an ε₂ under 2, or under 5 if that zero is sharp."], "structure": {"cell": {"a": 4.782, "b": 14.237, "c": 4.787, "beta": 106.34}, "sites": [["Mg", "4e", 0, 0.147, 0.25], ["Pd", "4e", 0, 0.55, 0.25], ["Pd", "4e", 0, 0.7489, 0.25], ["Pd", "4e", 0, 0.9482, 0.25], ["Ag", "4e", 0, 0.3509, 0.25]], "relaxed_in": "r²SCAN", "starting_structure": "a calculated one from the Alexandria database"}, "values": {"unscreened_plasma_energy_of_free_electrons_eV": 5.21, "least_unscreened_plasma_energy_over_polarisations_eV": 4.25, "polarisation_of_plasmon_and_onset": "in the direction in which the crystal conducts best", "lowest_plasmon_eV": null, "interband_onset_eV": null, "reflectance_percent": {"450 nm": 53, "550 nm": 57, "633 nm": 60, "650 nm": 60}, "permittivity_at_633_nm": {"ε1": -6.4, "ε2": 17}, "interband_ε2": {"0.5 eV": 42, "0.75 eV": 27, "1 eV": 24, "1.25 eV": 24, "1.5 eV": 21, "2 eV": 17, "3 eV": 9.9, "5 eV": 4.7}, "plasmonic_quality_−ε1/ε2_at_633_nm": 0.37, "colour_CIELAB": {"L*": 80, "a*": 1, "b*": 4, "C*": 4}, "sunlight_absorbed_by_an_opaque_piece_percent": 37, "daylight_through_a_10_nm_film_percent": 29, "width_of_hyperbolic_range_eV": 0.0, "absorption_of_a_small_sphere_in_water_um2_per_um3": {"400 to 700 nm": 21, "700 to 1350 nm": 5.7}, "mean_interband_ε2_from_800_to_2500_nm": 26}, "ground_state": {"method": "r²SCAN", "program": "dft", "energy_above_hull_meV_per_atom": 28, "magnetic_order": "none"}, "notes_on_the_results": {"notes": ["The free electrons' plasma energy is 5.21 eV (5.7 at 29° from c, 5.6 at 12° from a and 4.2 along b). The plasmon is given for light polarised in the direction in which the crystal conducts best. That polarisation's ε₁ first rises through zero at 6.79 eV, but with an ε₂ of 2.5 that is too damped to count as a plasmon. With such a loss a zero counts only if its width is under a fifth of its energy, and this one's width is 4.24 eV. That polarisation has no plasmon up to 24 eV.", "For light polarised in the direction in which the crystal conducts best, the ε₂ of the transitions between bands is already over 1 at 0.3 eV, the lowest energy that is looked at, so no onset is given.", "At 633 nm, depending on the polarisation, the reflectance runs from 58 to 62%, a contrast of 5 points by the unrounded values.", "The absorption of a small sphere of it in water has no strong, clear peak between 0.5 and 5 eV, but rises to 105 μm² per μm³ by 5 eV. The sphere's plasmon needs ε₁ near −3.5 and a small ε₂.", "From 6.76 eV to 6.88 eV, ε₁ is negative for one polarisation and positive for another. But to count as hyperbolic it has to be larger in size than ε₂ in both, and no such range is 0.05 eV wide. Within that stretch it comes nearest at 6.82 eV, where ε is −0.08 + 2.3i at 26° from c and 0.08 + 2.5i at 43° from a."]}, "run_times": {"this_property": ["r²SCAN single point with independent-particle optics (10 atoms, 450 k-points, 163 bands, k·p interpolation between the k-points): 80 s on 16 vCPUs (AMD EPYC)."]}}